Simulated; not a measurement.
{"formula": "La5Al", "space_group": "C2/m", "property": "electric field gradients and quadrupole couplings", "method": {"name": "r²SCAN", "program": "dft", "known_error": "In our tests on 74 crystals, none a known magnet or with a U, 83 quadrupole couplings lay typically 10% from the measured ones, but small ones can be far off, and in four salts with nearly degenerate d orbitals Fe's Mössbauer splittings were mostly 1.6 to 3 times too large."}, "notes": ["The gradients are those of the magnetic state, whose order, uneven filling of the orbitals or slight distortion can give a site a gradient or an asymmetry that the structure's symmetry forbids.", "The remaining notes are on the crystal's structure and ground state.", "r²SCAN can give a metal moments that are too large, or that the real one lacks, and can choose the wrong order."], "caution": "Some of these results are doubtful; see the notes after them.", "structure": {"cell": {"a": 12.783, "b": 3.926, "c": 9.071, "beta": 112.61}, "sites": [["La", "2a", 0, 0, 0], ["La", "4i", 0.3372, 0, 0.2042], ["La", "4i", 0.3566, 0, 0.6375], ["Al", "2c", 0, 0, 0.5]], "relaxed_in": "r²SCAN", "starting_structure": "a calculated one from the Alexandria database"}, "values": {"sites": null}, "ground_state": {"method": "r²SCAN", "program": "dft", "energy_above_hull_meV_per_atom": 51, "magnetic_order": "antiferromagnetic"}, "notes_on_the_results": {"notes": ["The gradients are for atoms at rest. Vzz is the tensor's principal value of largest size, in 10²¹ V/m², and η its asymmetry. C_Q is the size of eQVzz/h, for ²⁷Al, which has spin 5/2 and Q = +146.6 mb (Stone, IAEA, INDC(NDS)-0833, 2021). A site's number counts its element's sites in the structure's order. None is given as a value, since a gradient at Al didn't settle.", "The gradient at Al didn't settle, since its Vzz of about +0.38 changes by 0.16 on a coarser mesh of k-points.", "Vzz at other sites: La1 +4.83, La2 +6.28, La3 +14.2. Vzz at La1 is unsure, since it changes much with the k-points.", "At another element's site that isn't called unsure, a coarser mesh of k-points may change the gradient by up to a quarter, or by 0.04 × 10²¹ V/m² where it is small.", "The remaining notes are on the crystal's structure and ground state.", "The crystal's relaxation began in space group Cm with 6 atoms in the primitive cell, and ended within 0.03 Å of the higher symmetry of space group C2/m."]}, "run_times": {"this_property": ["r²SCAN single point with electric field gradients, 2 runs (6 atoms, spin-polarised): 1.8 min (972 k-points) and 15 min (2,112 k-points) on 16 vCPUs (AMD EPYC)."]}}